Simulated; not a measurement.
{"series": "the step Si–Si + HF → Si–F + H–Si, at the O vacancy of amorphous SiO₂ in a stack of nitrided SiO₂ on the polar faces of 4H-SiC, by its depth at interface 1, the Si face, (0001), of 4H-SiC under nitrided SiO₂", "what_changes": "its depth, and with it the local bonds and strain, which differ from site to site", "about": "These values are gathered from the members' own records, and the series may have further members that aren't given here. A pair of members is compared in the methods that have both. The methods disagree on it if two put it in opposite orders, each by more than any stated margin, and it's otherwise too close to tell if one is within that margin. Signs are counted likewise. A percentage is null where the mean size is within the margin. Agreement between methods doesn't show that they're right.", "quantities": [{"quantity": "the barrier from the start, in eV", "methods_and_checks": ["Plane-wave PAW DFT, with waves that fade out about a cutoff of 510 eV and end at 561, the one k-point (¼, ¼, ¼) and 0.01 eV of Gaussian smearing. A learned potential proposed each route, and r²SCAN and HSE06 each relaxed its ends and its elastic band, unless a member's note says otherwise. The other hybrids are single points on HSE06's path, and the other functionals on r²SCAN's. Each member has its own lowest route, so the partner atoms can differ, as well as what the series changes. A route has a start and an end. Each is this route's own local minimum, with the reactants or the products side by side, and their lowest form can lie well under it. A site alone was relaxed once from the clean stack's structure, with no search for lower forms. Against 10 measured activation energies of H₂'s reaction with dangling bonds and of the H's loss, with zero-point terms, HSE06 was 0.35 eV off on average (16% of their size). That missed our marks, but beat predicting no change between like cases. The others' mean misses were: HISS 0.36 eV (17%), r²SCAN 0.39 eV (18%). At the Si and Ge of a channel, its barriers counted from H₂ in the gas were on average 0.33 eV too low (21%), and its energies to free an H atom 0.48 eV too high (18%). Some of the measured barriers count from H₂ dissolved in the oxide, which could move that first error by 0.1 eV (6%) either way. Those are all in Si, SiGe, SiC or SiO₂, and no other material's, passivant's or step's energy was checked."], "members": [{"member": "at a depth of 0.4 Å (O268, which was bonded to three O and one N)", "note": "In HSE06 and r²SCAN an atom over 5 Å away moves by over 0.4 Å between the ends, so the energies may include a change in the stack itself.", "HSE06": 1.12, "HISS": 1.18, "r²SCAN": 0.99, "r²SCAN+rVV10": 0.99, "RPBE": 1.13}, {"member": "at a depth of 2.1 Å (O282, which was bonded to three O and one N)", "note": "In HSE06 and r²SCAN the program warned that an end may lie above its minimum, which would make the barrier from it too low.", "HSE06": 0.98, "HISS": 1.07, "r²SCAN": 0.82, "r²SCAN+rVV10": 0.81, "RPBE": 0.96}, {"member": "at a depth of 5.6 Å (O260, which was bonded to four O)", "note": "In HSE06 the program warned that an end may lie above its minimum, which would make the barrier from it too low. In HSE06 and r²SCAN an atom over 5 Å away moves by over 0.4 Å between the ends, so the energies may include a change in the stack itself. In HSE06 the path passes a well of at least 1.41 eV, so it is more than one step, and only one of its tops was climbed. In r²SCAN the path from the start has to climb at least 1.82 eV out of a well past the top, which is more than its barrier. So no rate is given that way. In r²SCAN the path passes a well of at least 1.82 eV, so it is more than one step, and only one of its tops was climbed.", "HSE06": 1.55, "HISS": 1.65, "r²SCAN": 1.44, "r²SCAN+rVV10": 1.44, "RPBE": 1.57}], "agreement": {"margin": 0.05, "all methods": {"on_each_member's_sign": {"agree": 3, "disagree": 0}, "on_each_pair's_order": {"agree": 3, "disagree": 0}}, "HISS against HSE06": {"on_each_member's_sign": {"agree": 3, "disagree": 0}, "on_each_pair's_order": {"agree": 3, "disagree": 0}, "mean_difference": 0.0833, "mean_absolute_difference_as_percent_of_the_mean_size": 6.8, "mean_absolute_difference_in_changes_between_members_as_percent_of_their_mean_size": 7.0}, "r²SCAN against HSE06": {"on_each_member's_sign": {"agree": 3, "disagree": 0}, "on_each_pair's_order": {"agree": 3, "disagree": 0}, "mean_difference": -0.133, "mean_absolute_difference_as_percent_of_the_mean_size": 11.0, "mean_absolute_difference_in_changes_between_members_as_percent_of_their_mean_size": 8.8}, "r²SCAN+rVV10 against HSE06": {"on_each_member's_sign": {"agree": 3, "disagree": 0}, "on_each_pair's_order": {"agree": 3, "disagree": 0}, "mean_difference": -0.137, "mean_absolute_difference_as_percent_of_the_mean_size": 11.2, "mean_absolute_difference_in_changes_between_members_as_percent_of_their_mean_size": 10.5}, "RPBE against HSE06": {"on_each_member's_sign": {"agree": 3, "disagree": 0}, "on_each_pair's_order": {"agree": 3, "disagree": 0}, "mean_difference": 0.00333, "mean_absolute_difference_as_percent_of_the_mean_size": 1.4, "mean_absolute_difference_in_changes_between_members_as_percent_of_their_mean_size": 7.0}}}, {"quantity": "the reverse barrier, in eV", "methods_and_checks": ["Plane-wave PAW DFT, with waves that fade out about a cutoff of 510 eV and end at 561, the one k-point (¼, ¼, ¼) and 0.01 eV of Gaussian smearing. A learned potential proposed each route, and r²SCAN and HSE06 each relaxed its ends and its elastic band, unless a member's note says otherwise. The other hybrids are single points on HSE06's path, and the other functionals on r²SCAN's. Each member has its own lowest route, so the partner atoms can differ, as well as what the series changes. A route has a start and an end. Each is this route's own local minimum, with the reactants or the products side by side, and their lowest form can lie well under it. A site alone was relaxed once from the clean stack's structure, with no search for lower forms. Against 10 measured activation energies of H₂'s reaction with dangling bonds and of the H's loss, with zero-point terms, HSE06 was 0.35 eV off on average (16% of their size). That missed our marks, but beat predicting no change between like cases. The others' mean misses were: HISS 0.36 eV (17%), r²SCAN 0.39 eV (18%). At the Si and Ge of a channel, its barriers counted from H₂ in the gas were on average 0.33 eV too low (21%), and its energies to free an H atom 0.48 eV too high (18%). Some of the measured barriers count from H₂ dissolved in the oxide, which could move that first error by 0.1 eV (6%) either way. Those are all in Si, SiGe, SiC or SiO₂, and no other material's, passivant's or step's energy was checked."], "members": [{"member": "at a depth of 0.4 Å (O268, which was bonded to three O and one N)", "note": "In HSE06 and r²SCAN an atom over 5 Å away moves by over 0.4 Å between the ends, so the energies may include a change in the stack itself.", "HSE06": 2.41, "HISS": 2.7, "r²SCAN": 2.45, "r²SCAN+rVV10": 2.44, "RPBE": 2.03}, {"member": "at a depth of 2.1 Å (O282, which was bonded to three O and one N)", "note": "In HSE06 and r²SCAN the program warned that an end may lie above its minimum, which would make the barrier from it too low.", "HSE06": 3.32, "HISS": 3.68, "r²SCAN": 3.31, "r²SCAN+rVV10": 3.28, "RPBE": 2.87}, {"member": "at a depth of 5.6 Å (O260, which was bonded to four O)", "note": "In HSE06 the program warned that an end may lie above its minimum, which would make the barrier from it too low. In HSE06 and r²SCAN an atom over 5 Å away moves by over 0.4 Å between the ends, so the energies may include a change in the stack itself. In HSE06 the path passes a well of at least 1.41 eV, so it is more than one step, and only one of its tops was climbed. In r²SCAN the path from the start has to climb at least 1.82 eV out of a well past the top, which is more than its barrier. So no rate is given that way. In r²SCAN the path passes a well of at least 1.82 eV, so it is more than one step, and only one of its tops was climbed.", "HSE06": 4.12, "HISS": 4.44, "r²SCAN": 4.1, "r²SCAN+rVV10": 4.08, "RPBE": 3.77}], "agreement": {"margin": 0.05, "all methods": {"on_each_member's_sign": {"agree": 3, "disagree": 0}, "on_each_pair's_order": {"agree": 3, "disagree": 0}}, "HISS against HSE06": {"on_each_member's_sign": {"agree": 3, "disagree": 0}, "on_each_pair's_order": {"agree": 3, "disagree": 0}, "mean_difference": 0.323, "mean_absolute_difference_as_percent_of_the_mean_size": 9.8, "mean_absolute_difference_in_changes_between_members_as_percent_of_their_mean_size": 4.1}, "r²SCAN against HSE06": {"on_each_member's_sign": {"agree": 3, "disagree": 0}, "on_each_pair's_order": {"agree": 3, "disagree": 0}, "mean_difference": 0.00333, "mean_absolute_difference_as_percent_of_the_mean_size": 0.7, "mean_absolute_difference_in_changes_between_members_as_percent_of_their_mean_size": 3.5}, "r²SCAN+rVV10 against HSE06": {"on_each_member's_sign": {"agree": 3, "disagree": 0}, "on_each_pair's_order": {"agree": 3, "disagree": 0}, "mean_difference": -0.0167, "mean_absolute_difference_as_percent_of_the_mean_size": 1.1, "mean_absolute_difference_in_changes_between_members_as_percent_of_their_mean_size": 4.1}, "RPBE against HSE06": {"on_each_member's_sign": {"agree": 3, "disagree": 0}, "on_each_pair's_order": {"agree": 3, "disagree": 0}, "mean_difference": -0.393, "mean_absolute_difference_as_percent_of_the_mean_size": 12.0, "mean_absolute_difference_in_changes_between_members_as_percent_of_their_mean_size": 5.8}}}, {"quantity": "the reaction energy, in eV", "methods_and_checks": ["Plane-wave PAW DFT, with waves that fade out about a cutoff of 510 eV and end at 561, the one k-point (¼, ¼, ¼) and 0.01 eV of Gaussian smearing. A learned potential proposed each route, and r²SCAN and HSE06 each relaxed its ends and its elastic band, unless a member's note says otherwise. The other hybrids are single points on HSE06's path, and the other functionals on r²SCAN's. Each member has its own lowest route, so the partner atoms can differ, as well as what the series changes. A route has a start and an end. Each is this route's own local minimum, with the reactants or the products side by side, and their lowest form can lie well under it. A site alone was relaxed once from the clean stack's structure, with no search for lower forms. Against 10 measured activation energies of H₂'s reaction with dangling bonds and of the H's loss, with zero-point terms, HSE06 was 0.35 eV off on average (16% of their size). That missed our marks, but beat predicting no change between like cases. The others' mean misses were: HISS 0.36 eV (17%), r²SCAN 0.39 eV (18%). At the Si and Ge of a channel, its barriers counted from H₂ in the gas were on average 0.33 eV too low (21%), and its energies to free an H atom 0.48 eV too high (18%). Some of the measured barriers count from H₂ dissolved in the oxide, which could move that first error by 0.1 eV (6%) either way. Those are all in Si, SiGe, SiC or SiO₂, and no other material's, passivant's or step's energy was checked."], "members": [{"member": "at a depth of 0.4 Å (O268, which was bonded to three O and one N)", "note": "In HSE06 and r²SCAN an atom over 5 Å away moves by over 0.4 Å between the ends, so the energies may include a change in the stack itself.", "HSE06": -1.29, "HISS": -1.53, "r²SCAN": -1.46, "r²SCAN+rVV10": -1.45, "RPBE": -0.9}, {"member": "at a depth of 2.1 Å (O282, which was bonded to three O and one N)", "note": "In HSE06 and r²SCAN the program warned that an end may lie above its minimum, which would make the barrier from it too low.", "HSE06": -2.34, "HISS": -2.61, "r²SCAN": -2.49, "r²SCAN+rVV10": -2.47, "RPBE": -1.92}, {"member": "at a depth of 5.6 Å (O260, which was bonded to four O)", "note": "In HSE06 the program warned that an end may lie above its minimum, which would make the barrier from it too low. In HSE06 and r²SCAN an atom over 5 Å away moves by over 0.4 Å between the ends, so the energies may include a change in the stack itself. In HSE06 the path passes a well of at least 1.41 eV, so it is more than one step, and only one of its tops was climbed. In r²SCAN the path from the start has to climb at least 1.82 eV out of a well past the top, which is more than its barrier. So no rate is given that way. In r²SCAN the path passes a well of at least 1.82 eV, so it is more than one step, and only one of its tops was climbed.", "HSE06": -2.56, "HISS": -2.79, "r²SCAN": -2.67, "r²SCAN+rVV10": -2.64, "RPBE": -2.2}], "agreement": {"margin": 0.05, "all methods": {"on_each_member's_sign": {"agree": 3, "disagree": 0}, "on_each_pair's_order": {"agree": 3, "disagree": 0}}, "HISS against HSE06": {"on_each_member's_sign": {"agree": 3, "disagree": 0}, "on_each_pair's_order": {"agree": 3, "disagree": 0}, "mean_difference": -0.247, "mean_absolute_difference_as_percent_of_the_mean_size": 12.0, "mean_absolute_difference_in_changes_between_members_as_percent_of_their_mean_size": 3.1}, "r²SCAN against HSE06": {"on_each_member's_sign": {"agree": 3, "disagree": 0}, "on_each_pair's_order": {"agree": 3, "disagree": 0}, "mean_difference": -0.143, "mean_absolute_difference_as_percent_of_the_mean_size": 6.9, "mean_absolute_difference_in_changes_between_members_as_percent_of_their_mean_size": 4.7}, "r²SCAN+rVV10 against HSE06": {"on_each_member's_sign": {"agree": 3, "disagree": 0}, "on_each_pair's_order": {"agree": 3, "disagree": 0}, "mean_difference": -0.123, "mean_absolute_difference_as_percent_of_the_mean_size": 6.0, "mean_absolute_difference_in_changes_between_members_as_percent_of_their_mean_size": 6.3}, "RPBE against HSE06": {"on_each_member's_sign": {"agree": 3, "disagree": 0}, "on_each_pair's_order": {"agree": 3, "disagree": 0}, "mean_difference": 0.39, "mean_absolute_difference_as_percent_of_the_mean_size": 18.9, "mean_absolute_difference_in_changes_between_members_as_percent_of_their_mean_size": 4.7}}}, {"quantity": "the top's height over the separated reactants, with the site neutral, any molecule in the gas and any carrier at the band edge of 4H-SiC, in eV", "methods_and_checks": ["Plane-wave PAW DFT, with waves that fade out about a cutoff of 510 eV and end at 561, the one k-point (¼, ¼, ¼) and 0.01 eV of Gaussian smearing. A learned potential proposed each route, and r²SCAN and HSE06 each relaxed its ends and its elastic band, unless a member's note says otherwise. The other hybrids are single points on HSE06's path, and the other functionals on r²SCAN's. Each member has its own lowest route, so the partner atoms can differ, as well as what the series changes. A route has a start and an end. Each is this route's own local minimum, with the reactants or the products side by side, and their lowest form can lie well under it. A site alone was relaxed once from the clean stack's structure, with no search for lower forms. Against 10 measured activation energies of H₂'s reaction with dangling bonds and of the H's loss, with zero-point terms, HSE06 was 0.35 eV off on average (16% of their size). That missed our marks, but beat predicting no change between like cases. The others' mean misses were: HISS 0.36 eV (17%), r²SCAN 0.39 eV (18%). At the Si and Ge of a channel, its barriers counted from H₂ in the gas were on average 0.33 eV too low (21%), and its energies to free an H atom 0.48 eV too high (18%). Some of the measured barriers count from H₂ dissolved in the oxide, which could move that first error by 0.1 eV (6%) either way. Those are all in Si, SiGe, SiC or SiO₂, and no other material's, passivant's or step's energy was checked."], "members": [{"member": "at a depth of 0.4 Å (O268, which was bonded to three O and one N)", "note": "In HSE06 and r²SCAN an atom over 5 Å away moves by over 0.4 Å between the ends, so the energies may include a change in the stack itself.", "HSE06": 0.99, "HISS": 1.02, "r²SCAN": 0.72, "r²SCAN+rVV10": 0.56, "RPBE": 1.22}, {"member": "at a depth of 2.1 Å (O282, which was bonded to three O and one N)", "note": "In HSE06 and r²SCAN the program warned that an end may lie above its minimum, which would make the barrier from it too low.", "HSE06": 0.72, "HISS": 0.78, "r²SCAN": 0.46, "r²SCAN+rVV10": 0.3, "RPBE": 0.88}, {"member": "at a depth of 5.6 Å (O260, which was bonded to four O)", "note": "In HSE06 the program warned that an end may lie above its minimum, which would make the barrier from it too low. In HSE06 and r²SCAN an atom over 5 Å away moves by over 0.4 Å between the ends, so the energies may include a change in the stack itself. In HSE06 the path passes a well of at least 1.41 eV, so it is more than one step, and only one of its tops was climbed. In r²SCAN the path from the start has to climb at least 1.82 eV out of a well past the top, which is more than its barrier. So no rate is given that way. In r²SCAN the path passes a well of at least 1.82 eV, so it is more than one step, and only one of its tops was climbed.", "HSE06": 1.38, "HISS": 1.42, "r²SCAN": 1.07, "r²SCAN+rVV10": 0.91, "RPBE": 1.74}], "agreement": {"margin": 0.05, "all methods": {"on_each_member's_sign": {"agree": 3, "disagree": 0}, "on_each_pair's_order": {"agree": 3, "disagree": 0}}, "HISS against HSE06": {"on_each_member's_sign": {"agree": 3, "disagree": 0}, "on_each_pair's_order": {"agree": 3, "disagree": 0}, "mean_difference": 0.0433, "mean_absolute_difference_as_percent_of_the_mean_size": 4.2, "mean_absolute_difference_in_changes_between_members_as_percent_of_their_mean_size": 4.5}, "r²SCAN against HSE06": {"on_each_member's_sign": {"agree": 3, "disagree": 0}, "on_each_pair's_order": {"agree": 3, "disagree": 0}, "mean_difference": -0.28, "mean_absolute_difference_as_percent_of_the_mean_size": 27.2, "mean_absolute_difference_in_changes_between_members_as_percent_of_their_mean_size": 7.6}, "r²SCAN+rVV10 against HSE06": {"on_each_member's_sign": {"agree": 3, "disagree": 0}, "on_each_pair's_order": {"agree": 3, "disagree": 0}, "mean_difference": -0.44, "mean_absolute_difference_as_percent_of_the_mean_size": 42.7, "mean_absolute_difference_in_changes_between_members_as_percent_of_their_mean_size": 7.6}, "RPBE against HSE06": {"on_each_member's_sign": {"agree": 3, "disagree": 0}, "on_each_pair's_order": {"agree": 3, "disagree": 0}, "mean_difference": 0.25, "mean_absolute_difference_as_percent_of_the_mean_size": 24.3, "mean_absolute_difference_in_changes_between_members_as_percent_of_their_mean_size": 30.3}}}]}